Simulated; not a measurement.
{"formula": "Ge4As2Te7", "space_group": "R-3m", "property": "orbital make-up of the electronic states", "method": {"name": "r²SCAN+rVV10, with Löwdin's projections of the states", "program": "our DFT code", "known_error": "In our tests on 61 crystals, our DFT code and VASP agreed within 0.05 eV on a centre and 1 point on a share nine times in ten, but another choice of orbitals often changes a share by 10 to 60% of itself, and typically moves a centre by 0.1 eV, or by 0.3 for an early metal's d and 0.7 for a metal's p."}, "notes": ["Our DFT code projects the states on free atoms' orbitals, made orthogonal by Löwdin's method, and our own script averages over energy, so counts and shares are approximate.", "A shell's centre is the mean energy of the middle 80% of its filled states, over all its element's atoms, and its marks are the means around their 10% and 90% points. Its count includes its share of the bonds, so a formally empty shell has one too.", "Energies are from the valence-band top, and states are counted down to −17 eV. A shell may have gaps between its marks, so its centre is a mean and needn't be a level. Weight in a distant band can pull a mark far out, and the centre too.", "The shares of the highest filled and the lowest empty state are means over any states that are degenerate with them. Those within 0.3 eV can differ, since a flatter band nearby can outweigh that state.", "The rest of the states lies in shells that aren't named, such as most elements' outer s, or in no orbital, as between the atoms.", "These states are calculated without spin–orbit coupling, which would split Te 5p, and could mix or swap the make-up of the band edges.", "The remaining notes are on the crystal's structure and ground state.", "With spin–orbit coupling a gap in r²SCAN+rVV10 is usually too narrow, so it needn't be nearer the real one than the gap without."], "caution": "The crystal's structure or ground state is in some doubt; see the notes after the results.", "values": {"filled_shells": {"Ge 4s": {"electrons_per_atom": 1.9, "centre_eV": -7.66, "lower_mark_eV": -11.5, "upper_mark_eV": -1.4}, "Ge 4p": {"electrons_per_atom": 2.2, "centre_eV": -4.19, "lower_mark_eV": null, "upper_mark_eV": -1.6}, "As 4s": {"electrons_per_atom": 1.9, "centre_eV": -11.15, "lower_mark_eV": -13.9, "upper_mark_eV": -3.7}, "As 4p": {"electrons_per_atom": 3.0, "centre_eV": -4.47, "lower_mark_eV": -9.5, "upper_mark_eV": -2.3}, "Te 5s": {"electrons_per_atom": 1.8, "centre_eV": -11.55, "lower_mark_eV": -13.3, "upper_mark_eV": -6.9}, "Te 5p": {"electrons_per_atom": 4.1, "centre_eV": -3.19, "lower_mark_eV": -7.1, "upper_mark_eV": -1.0}}, "shares_within_0.3_eV_of_the_valence_band_top_percent": {"Te 5p": 61, "Ge 4s": 19, "Ge 4p": 8, "As 4p": 5, "Te 5s": 3, "As 4s": 2, "the rest": 3}, "shares_within_0.3_eV_of_the_conduction_band_bottom_percent": {"Ge 4p": 36, "As 4p": 31, "Te 5p": 24, "Te 5s": 4, "Ge 4s": 1, "As 4s": 1, "the rest": 4}, "shares_of_the_highest_filled_state_percent": {"Te 5p": 46, "Ge 4s": 24, "Ge 4p": 12, "Te 5s": 8, "As 4p": 5, "As 4s": 1, "the rest": 4}, "shares_of_the_lowest_empty_state_percent": {"As 4p": 42, "Ge 4p": 29, "Te 5p": 19, "Te 5s": 7, "the rest": 3}}, "structure": {"cell": {"a": 4.141, "c": 71.065}, "sites": [["Ge", "6c", 0, 0, 0.0737], ["Ge", "6c", 0, 0, 0.3088], ["As", "6c", 0, 0, 0.4569], ["Te", "3a", 0, 0, 0], ["Te", "6c", 0, 0, 0.145], ["Te", "6c", 0, 0, 0.2358], ["Te", "6c", 0, 0, 0.3822]], "relaxed_in": "r²SCAN+rVV10", "starting_structure": "a calculated one from the Materials Project"}, "ground_state": {"method": "r²SCAN+rVV10", "program": "our DFT code", "energy_above_hull_meV_per_atom": 38, "magnetic_order": "none"}, "notes_on_the_results": {"notes": ["Part of Ge 4p lies far down, among the s bands, which pull its lower mark down to −11.1 eV, so that isn't given as a value.", "The remaining notes are on the crystal's structure and ground state.", "In r²SCAN+rVV10, a gap as narrow as this crystal's is often half the real one, or less."]}, "run_times": {"this_property": ["Our DFT code, r²SCAN+rVV10 single point with density of states (13 atoms, 8×8×8 k-mesh, 16×16×16 k-mesh for the density of states): 64 s on 16 vCPUs (AMD EPYC)."]}}